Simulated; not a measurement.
{"formula": "GeVO4", "space_group": "I-4", "property": "band gap", "method": {"name": "HSE06, without phonons or spin–orbit coupling", "program": "dft", "known_error": "In our tests on seven magnetic oxides of Ti or V, HSE06's gap was 0.9 to 2.2 eV wider than the measured one."}, "notes": ["The least direct gap is taken within one spin.", "Excitations within a partly filled d shell can absorb light far below this gap.", "Coordinates of k are in the reciprocal axes of the conventional cell.", "The remaining notes are on the crystal's structure and ground state.", "r²SCAN+U can choose the wrong magnetic order, or give one to a crystal that really has none.", "A U can give moments to a compound with one d electron that really has none, as it does the metal SrVO₃, and VO₂, whose ions really pair."], "caution": "The crystal's structure or ground state is in some doubt; see the notes after the results.", "structure": {"cell": {"a": 5.123, "c": 8.148}, "sites": [["Ge", "2a", 0, 0, 0], ["V", "2c", 0, 0.5, 0.25], ["O", "8g", 0.1291, 0.2517, 0.1201]], "relaxed_in": "r²SCAN+U (U = 1 eV on V)", "starting_structure": "a calculated one from the Alexandria database"}, "values": {"band_gap_eV": 2.8, "gap_type": "indirect", "valence_top_at": "zone-boundary point k = (0.5, 0.5, 0)", "conduction_bottom_at": "zone-boundary point k = (0, 0, 1)", "least_direct_gap_eV": 2.88, "least_direct_gap_at": "zone-boundary point k = (0.5, 0.5, 0)", "sizes_of_the_largest_moments_within_atomic_spheres_μB": {"V": 0.74}}, "ground_state": {"method": "r²SCAN+U", "program": "dft", "energy_above_hull_meV_per_atom": 154, "band_gap_eV": 1.12, "magnetic_order": "ferromagnetic", "kind_of_order_is_decided_in_this_method": false}, "notes_on_the_results": {"notes": ["Both edges belong to the majority spin.", "The remaining notes are on the crystal's structure and ground state.", "Another structure of this formula, one built by analogy in space group Cmmm, lies 148 meV per atom below the crystal.", "The magnetic order is undecided, since the lowest states are too close to rank with confidence.", "The gap depends on the order: in r²SCAN+U and on the same k-points, another state, with opposed spins and no net moment, has a gap that is 0.16 eV wider."]}, "run_times": {"this_property": ["HSE06 single point (6 atoms, 4×4×4 k-mesh, spin-polarised): 13 s on 16 vCPUs (AMD EPYC)."]}}